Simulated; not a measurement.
{"formula": "TlAg2SrCl8", "space_group": "P2/m", "property": "band gap", "method": {"name": "HSE06, without phonons or spin–orbit coupling, but for the values that name the coupling", "program": "dft", "known_error": "We have no test on such magnets, and in our tests on 44 magnetic insulators of 3d metals HSE06 missed the measured gap by 0.7 eV on average."}, "notes": ["Whether the gap is direct is judged in the zone of the magnetic cell, which is twice as large as the crystal's primitive cell and folds its bands.", "That is with the moments along c, and is only an estimate, since a magnet's band edges may be other states in the two methods.", "The remaining notes are on the crystal's structure and ground state.", "r²SCAN+rVV10 can choose the wrong magnetic order, or give one to a crystal that really has none."], "structure": {"cell": {"a": 6.165, "b": 7.96, "c": 6.512, "beta": 93.58}, "sites": [["Tl", "1a", 0, 0, 0], ["Ag", "2l", 0.5, 0.2455, 0.5], ["Sr", "1b", 0, 0.5, 0], ["Cl", "2m", 0.2638, 0, 0.3498], ["Cl", "2n", 0.2714, 0.5, 0.3718], ["Cl", "4o", 0.2421, 0.226, 0.8466]], "relaxed_in": "r²SCAN+rVV10", "starting_structure": "a calculated one from the Alexandria database"}, "values": {"band_gap_eV": 0.66, "gap_type": "indirect", "least_direct_gap_eV": 0.7, "band_gap_with_spin_orbit_eV": 0.66, "sizes_of_the_largest_moments_within_atomic_spheres_μB": {"Ag": 0.21, "Cl": 0.14}}, "ground_state": {"method": "r²SCAN+rVV10", "program": "dft", "energy_above_hull_meV_per_atom": 58, "band_gap_eV": 0.22, "band_gap_with_spin_orbit_eV": 0.23, "magnetic_order": "antiferromagnetic"}, "notes_on_the_results": {"notes": ["Spin–orbit coupling doesn't change the gap in r²SCAN+rVV10 on this structure, and so is taken not to change HSE06's.", "The coupling changes the ground state's gap by at most a third, and on average narrows its direct gaps by under a third of the least one, so the bands are taken not to be inverted by it."]}, "run_times": {"this_property": ["HSE06 single point with band energies, 3 runs (24 atoms, 12 k-points, spin-polarised): from 81 s (bands at 6 k-points) to 4.1 min (bands at 14 k-points) on 16 vCPUs (Intel Xeon), summing to 7.3 min.", "PBEsol+U single point (24 atoms, 5 k-points, spin-polarised): 19 s on 4 vCPUs (Intel Xeon).", "HSE06 single point (24 atoms, 12 k-points, spin-polarised): 46 s on 16 vCPUs (Intel Xeon).", "Together these used 2.2 vCPU-hours."]}}